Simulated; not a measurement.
{"formula": "Ca2(BO3)(OH)·H2O", "space_group": "P1", "property": "spin–orbit splittings at the band edges", "method": {"name": "r²SCAN with spin–orbit coupling", "program": "dft", "known_error": "In our tests on 11 semiconductors with no atom heavier than tellurium, r²SCAN's split-off energies were typically 5% under the measured ones (in Carrier and Wei, arXiv:cond-mat/0403409), while its gaps are usually too narrow, and its spin splittings have had only one test against measurement (Sakano et al., arXiv:1205.3005)."}, "notes": ["The bands, and so the gap, were made self-consistent with spin–orbit coupling, with no atom moved.", "Coordinates of k are in the reciprocal axes of the conventional cell.", "The remaining notes are on the crystal's structure and ground state.", "The gap in r²SCAN is typically 20 to 30% too narrow, by our tests."], "caution": "The crystal's structure or ground state is in some doubt; see the notes after the results.", "structure": {"cell": {"a": 4.434, "b": 5.142, "c": 6.055, "alpha": 73.49, "beta": 75.87, "gamma": 65.58}, "sites": [["Ca", "1a", 0, 0, 0], ["Ca", "1a", 0.4057, 0.3944, 0.5933], ["H", "1a", -0.0318, -0.0749, 0.4606], ["H", "1a", 0.3263, 0.3512, 0.1427], ["H", "1a", 0.3671, 0.0523, 0.3143], ["B", "1a", 0.801, 0.6408, 0.8316], ["O", "1a", 0.0692, 0.5539, 0.9504], ["O", "1a", 0.1791, 0.8525, 0.3633], ["O", "1a", 0.4778, 0.2066, 0.2554], ["O", "1a", 0.5656, 0.9197, 0.8175], ["O", "1a", 0.8205, 0.4376, 0.7148]], "relaxed_in": "r²SCAN", "starting_structure": "a calculated one from the Open Quantum Materials Database"}, "values": {"r²SCAN_gap_without_the_coupling_eV": 4.82, "r²SCAN_gap_with_the_coupling_eV": 4.82, "valence_top_at": "zone-boundary point k = (0.5, 0, 0.5)", "conduction_bottom_at": "Γ", "valence_spin_splitting_meV": 0, "valence_spin_splitting_coefficient_α_eV_Å": "under 0.05", "conduction_spin_splitting_meV": 0, "conduction_spin_splitting_coefficient_α_eV_Å": "under 0.05"}, "ground_state": {"method": "r²SCAN", "program": "dft", "energy_above_hull_meV_per_atom": 57, "magnetic_order": "none"}, "notes_on_the_results": {"notes": ["Without the coupling, neither edge is a threefold level that lies clear of the other bands, so no split-off energy is given.", "Spins at the valence edge: the band's two branches lie within 1 meV of each other. Near the zone-boundary point k = (0.5, 0, 0.5) they have no splitting that is linear in k, or one with a coefficient under 0.05 eV Å. The fit gives about 0.007, which is too small to be resolved here.", "Spins at the conduction edge: the band's two branches lie within 1 meV of each other. Near Γ they have no splitting that is linear in k, or one with a coefficient under 0.05 eV Å.", "The remaining notes are on the crystal's structure and ground state.", "The crystal's relaxation moved far from the starting structure."]}, "run_times": {"this_property": ["r²SCAN+SOC single point with band energies (11 atoms, 80 k-points, with a search for the band edges over many further k-points): 39 s on 16 vCPUs (AMD EPYC)."]}}